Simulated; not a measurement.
{"formula": "La4AgGa12", "space_group": "Im-3m", "property": "electric field gradients and quadrupole couplings", "method": {"name": "r²SCAN", "program": "dft", "known_error": "In our tests on 74 crystals, 83 quadrupole couplings of various elements lay typically 10% from the measured ones, and within 25% four times in five, though small ones can be far off."}, "notes": ["The gradients are for atoms at rest. Vzz is the tensor's principal value of largest size. A coupling is the size of eQVzz/h, for the isotope's tabulated quadrupole moment Q (Stone, IAEA, INDC(NDS)-0833, 2021). A site's number counts its element's sites in the structure's order."], "caution": "Some of these results are doubtful; see the notes after them.", "structure": {"cell": {"a": 8.953}, "sites": [["La", "8c", 0.25, 0.25, 0.25], ["Ag", "2a", 0, 0, 0], ["Ga", "12d", 0.25, 0, 0.5], ["Ga", "12e", 0.3124, 0, 0]], "relaxed_in": "r²SCAN", "starting_structure": "a calculated one from the Alexandria database"}, "values": {"sites": {"La": {"Vzz_1e21_V_per_m2": 7.04, "asymmetry": 0.0, "isotope": "139La", "quadrupole_coupling_size_MHz": 35.1, "highest_NQR_line_MHz": 7.52}, "Ag": {"Vzz_1e21_V_per_m2": 0.0}, "Ga1": {"Vzz_1e21_V_per_m2": 5.05, "asymmetry": 0.0, "Vzz_axis": "along ⟨100⟩", "isotope": "69Ga", "quadrupole_coupling_size_MHz": 20.9, "highest_NQR_line_MHz": 10.4}, "Ga2": {"Vzz_1e21_V_per_m2": 3.71, "asymmetry": 0.0, "Vzz_axis": "along ⟨100⟩ (towards a neighbouring Ag)", "isotope": "69Ga", "quadrupole_coupling_size_MHz": 15.3, "highest_NQR_line_MHz": 7.67}}}, "ground_state": {"method": "r²SCAN", "program": "dft", "energy_above_hull_meV_per_atom": 88, "magnetic_order": "none"}, "notes_on_the_results": {"notes": ["By Löwdin's projections, Ga1's p orbital along the axis of Vzz holds 0.58 electrons, and the two across it 0.70 each on average; Ga2's p orbital along the axis of Vzz holds 0.68 electrons, and the two across it 0.69 each on average. These counts move charge from anions to cations, so they compare only between sites with like neighbours, and to about 0.03 electron. In our tests an imbalance of under 0.2 electron followed the gradient poorly.", "At La, a coarser mesh of k-points may change the gradient by up to a quarter, or by 0.04 × 10²¹ V/m² where it is small."]}, "run_times": {"this_property": ["r²SCAN single point with electric field gradients (17 atoms, 8×8×8 k-mesh): 14 s on 16 vCPUs (Intel Xeon).", "r²SCAN single point with electric field gradients (17 atoms, 7×7×7 k-mesh): 87 s on 4 vCPUs (Intel Xeon).", "r²SCAN single point (17 atoms, 7×7×7 k-mesh): 98 s on 4 vCPUs (Intel Xeon).", "Together these used 16 vCPU-minutes."]}}